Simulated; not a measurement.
{"formula": "NaPr(SeO4)2", "space_group": "P-1", "property": "point defect", "of": {"defect": "N on O's site", "site": ["O", "2i", 0.2725, 0.7972, 0.9784]}, "method": {"name": "r²SCAN supercell at one k-point, searched from several starting structures in PBEsol, relaxed in VASP, given its energies by single points in our DFT code, corrected for its size, and set against HSE06's band edges", "program": "VASP 6.6.1 for the supercells' structures, with our DFT code for their energies, our DFT code for the band edges and the permittivity, and pydefect 0.10.1 for the correction", "known_error": "Twenty-four acceptors' levels were 0.26 eV from measured ones on average, and mostly too deep; formation energies were 0.5 eV off for Schottky and Frenkel pairs, nearly all in halides, and a like calculation of neutral oxygen vacancies was 0.8 eV off. All those tests but the oxygen vacancies' had VASP's energies for the supercells, and not our DFT code's. The cells weren't relaxed again in our DFT code, which would usually change the energies only slightly. A capture's relaxation and emission peak are more sensitive to that."}, "notes": ["Aligned by the mean electrostatic potential, HSE06's valence-band top lies 0.84 eV below r²SCAN's, and its conduction-band bottom 0.49 eV above r²SCAN's, whose gap is 4.45 eV with the supercell's settings. The 4f electrons of Pr are held in the core, so any band edge, level or trapping that they would bring is left out. Unless it is said below, a deep level stays put while those edges move, so its depth changes by that edge's shift.", "A real Pr ion may take a hole itself, and turn tetravalent, so a state or level that has holes on other atoms may not be real.", "The remaining notes are on the crystal's structure and ground state.", "Pr is calculated as trivalent, with its 4f electrons held in the core, so their moment and levels are left out. Its PAW file is pslibrary's, regenerated with an added f projector that was set by agreement with VASP.", "Pr's filled 4f level can really lie above the anions' bands, and narrow the gap greatly.", "The gap in r²SCAN is usually too narrow, unless a real 4f level lies inside it."], "caution": "Some of these results are doubtful; see the notes after them.", "values": {"host_band_gap_eV": 5.78, "stable_charges": [3, 1, 0, -1], "further_charges_may_be_stable": true, "transition_levels": [{"charges": "+3/+1", "above_valence_band_eV": null, "below_conduction_band_eV": null}, {"charges": "+1/0", "above_valence_band_eV": 2.95, "below_conduction_band_eV": 2.83}, {"charges": "0/-1", "above_valence_band_eV": 3.73, "below_conduction_band_eV": 2.05}], "formation_energy_with_fermi_level_at_valence_band_top_eV": {"+3": null, "+2": 0.11, "+1": null, "0": 4.39, "-1": 8.12}, "formation_energy_with_fermi_level_in_mid_gap_eV": 4.33, "growth_for_these_energies": {"chemical_potentials_from_elements_at_0_K_eV": {"N": -1.03, "O": -0.5}, "in_equilibrium_with": ["N₂ gas at 1000 K and 1 bar", "solid Na₂SeO₄ from the Materials Project", "solid Pr₂(SeO₃)₃ from the Materials Project"]}, "unpaired_electrons": {"+3": null, "+1": null, "0": 1, "-1": 0}, "capture_of_a_carrier": {"charge_before": -1, "captures": "hole", "zero_phonon_line_eV": 3.73, "relaxation_energy_eV": 2.02, "mean_phonon_energy_meV": null, "huang_rhys_factor": null, "classical_barrier_to_nonradiative_capture_eV": null, "emission_peak_if_radiative_eV": 1.71, "emission_width_at_300_K_eV": 0.85}}, "structure": {"cell": {"a": 6.611, "b": 7.158, "c": 7.382, "alpha": 80.85, "beta": 82.91, "gamma": 89.58}, "sites": [["Na", "2i", 0.0723, 0.1915, 0.2171], ["Pr", "2i", 0.3566, 0.694, 0.3009], ["Se", "2i", 0.1339, 0.3146, 0.7162], ["Se", "2i", 0.4274, 0.7856, 0.7883], ["O", "2i", 0.0058, 0.8534, 0.3381], ["O", "2i", 0.0327, 0.5161, 0.2613], ["O", "2i", 0.2575, 0.2443, 0.8932], ["O", "2i", 0.2725, 0.7972, 0.9784], ["O", "2i", 0.2859, 0.7865, 0.6201], ["O", "2i", 0.3213, 0.3871, 0.5481], ["O", "2i", 0.4096, 0.0356, 0.2593], ["O", "2i", 0.4358, 0.4052, 0.1812]], "relaxed_in": "r²SCAN", "starting_structure": "a calculated one from the Materials Project"}, "ground_state": {"method": "r²SCAN", "program": "our DFT code", "energy_above_hull_meV_per_atom": 0, "magnetic_order_without_4f_moments": "none"}, "notes_on_the_results": {"notes": ["Charges from +3 to −1 were calculated, in a supercell of 72 atoms whose images lie 9.7 Å apart. There, at one mean-value k-point, away from Γ, VASP relaxed 20 defect structures with PBEsol, and then, with r²SCAN, the best at each charge that the defect held. A relaxation stops, often at its first step in the second functional, once it is predicted to gain under 4 meV more in the first or 8 meV in the second, and that gain is counted. One that runs out of steps may have up to 50 meV left. The size correction (after Kumagai and Oba) uses a static permittivity of 6.9 to 9.5 by axis. Of three sites it is on the one that is lowest at a charge of −1, by 0.07 and 0.23 eV in PBEsol. Its other charges were started only there, and on another site its levels may differ. Of the eight sites that O has, only three were calculated.", "The formation energies and levels are from single points in our DFT code with r²SCAN, at the same k-point, on the structures that VASP relaxed: the perfect cell's and the defect's at charges of +3, +2, +1, 0 and −1. The elements' energies are our DFT code's too, as the chemical potentials are. The structures, the spins, the orbitals that decide which states count and the relaxation that follows a capture are VASP's. So are r²SCAN's own gap and band edges above, and the energy by which the perfect crystal traps a carrier, which therefore compares only roughly with the energies here. Our DFT code holds the 4f electrons of Pr in the core too, with an f projector that was set by agreement with VASP.", "A charge between +3 and +1 may be stable too.", "At a charge of −1, it has 1 Se at 1.65 Å and 1 Pr at 2.41 Å, where O had 1 Se at 1.65 Å and 1 Pr at 2.51 Å. At a charge of 0, with one unpaired electron and 96% of the atoms' spin on one N and one O, it has 1 O at 1.18 Å, where O had 1 Se at 1.65 Å and 1 Pr at 2.51 Å (of which 1 Pr is now 4.17 Å away and 1 Se is now 3.09 Å away), and lies 2.2 Å off the site, and one O atom has moved 1.9 Å towards the defect's site. At a charge of +1, it has 2 O at 1.23 to 1.28 Å, where O had 1 Se at 1.65 Å and 1 Pr at 2.51 Å (of which 1 Pr is now 4.44 Å away and 1 Se is now 3.00 Å away), and lies 2.3 Å off the site, and one O atom has moved 1.6 Å towards the defect's site. At a charge of +3, it has 1 O at 1.12 Å, where O had 1 Se at 1.65 Å and 1 Pr at 2.51 Å (of which 1 Pr is now 4.04 Å away and 1 Se is now 3.00 Å away), and lies 2.0 Å off the site, and one O atom has moved 3.2 Å towards the defect's site.", "By these energies the crystal can't form from O₂ at 1000 K and 1 bar (−1.10 eV for O), so the growth that needs the least of that gas is taken, whether or not it is the best. The competing phases have Pr only as trivalent, so a real phase with another valence could raise the defect's least cost.", "At a charge of −1 the defect can capture a hole from the valence-band top, which frees 3.73 eV. The atoms then rearrange, by 14.6 amu^½ Å in mass-weighted distance, and give 2.02 eV to phonons, so the emission peaks at 1.71 eV. Of that relaxation, 0.41 eV is the correction for the cell's size, mostly for the ions' polarisation beyond it. The motion and its forces are only those within the cell. An atom moves by 1.5 Å or more, so that distance is too long if a like site lies nearer. By the forces that set off that motion, the phonons' mean energy is 46 meV, and so the Huang–Rhys factor is 44. That makes the band 0.72 eV wide at half its height in the cold, and 0.85 eV at 300 K. The two states' parabolas cross 0.36 eV up, which is the classical barrier to capture without light. Any error in HSE06's gap passes into these energies. One pair of parabolas doesn't describe so long a move, so the phonons' energy, the Huang–Rhys factor and the barrier can't be trusted. The hole is taken from its band's edge, though by this method it first traps itself in this crystal, by 0.90 eV, which would lower the zero-phonon line by as much. In our tests in GaN, this method's emission peaks were 0.15 to 0.9 eV too low.", "Where this defect's charge is +3 or +2, an atom has left its site, or a carrier lies some way off, so the defect has no clear centre. The size correction's point charge is then put at whichever of several places, among the defect's parts, makes the correction largest. One point charge describes so extended a defect only roughly, so those energies and their levels are less sure.", "With the Fermi level near enough to the valence-band top its energy may be below zero, and if so it would form until it had pushed the Fermi level back.", "The size correction reaches 1.8 eV, so the energy at a charge of +3 is less sure. No charge more positive than +3 was calculated, though it may reach one, so a level may be missing, and the formation energy too high. At a charge of 0, +1 and +3 it has moved so far that it is really an interstitial beside a vacancy. Only the nearest neighbours are listed, so longer bonds may be left out. HSE06 often makes so wide a gap too narrow, by a few tenths of an eV or, in the widest, by over 2 eV, so levels may lie further from one edge or both than is given, and one just inside the true gap may be missed. The edges' error also passes into the formation energies of charged states, and of those with a shallow or localised carrier.", "At one or more charges, the potentials at the distant atoms, on which the correction for the supercell's size is aligned, disagree among themselves. So that correction is unusually uncertain there, and the values that it's likeliest to spoil aren't given.", "With two or more holes, this defect may have a lower structure than the search found, since the atoms around it can then bond or move in more ways than were tried. So the values that this is likeliest to change aren't given, and the others are for the structures that were found."]}, "run_times": {"this_property": ["Our DFT code, r²SCAN single point (24 atoms, 36 k-points): 24 s on 4 vCPUs (AMD EPYC).", "Our DFT code, HSE06 single point (24 atoms, 16 k-points): 1.8 min on 16 vCPUs (AMD EPYC).", "Our DFT code, r²SCAN single point with band energies (24 atoms, 60 k-points, bands at 4 k-points): 10 s on 16 vCPUs (AMD EPYC).", "Our DFT code, r²SCAN DFPT Γ-point phonons, permittivity and Born charges with their ground state (24 atoms, 36 k-points, 4×4×4 k-mesh for the field's response in a reduced basis): 30 min on 16 vCPUs (AMD EPYC).", "pydefect, finite-size charge corrections, 24 runs: 2 to 4 s each on 4 vCPUs (AMD EPYC), summing to 69 s.", "Our DFT code, r²SCAN single point, 6 runs (72 atoms, 1 k-point): from 8 s to 58 s (spin-polarised) on 16 vCPUs (Intel Xeon), summing to 3.5 min.", "Its runs, timed or not, include those on the perfect crystal, and any on an element, but not those behind its hull of competing phases."]}}